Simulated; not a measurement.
{"formula": "RbBaTaS4", "space_group": "P2_1/m", "property": "relaxed structure and formation energy", "method": {"name": "r²SCAN+rVV10", "program": "dft"}, "notes": ["A learned potential took the relaxation's first steps, and DFT finished it. No distortion of lower symmetry was looked for, except any that an order of spins or orbitals brings, so the crystal may be unstable against one.", "The values with spin–orbit coupling rest on a further run, with no atom moved. All the others leave it out.", "The hull is built from a list of measured and predicted phases of these elements, in the same method. Most of those were relaxed by a learned potential and then loosely by DFT, which in a few left the potential's cell as it was.", "In our tests the cohesive energies of 22 transition metals missed by 0.4 eV per atom on average, and a compound carries its elements' errors in proportion.", "A label such as S1 counts that element's sites, in the structure's order.", "The formation energy is relative to bcc Rb, bcc Ba, bcc Ta and orthorhombic S₈.", "The gap in r²SCAN+rVV10 is typically 20 to 30% too narrow, by our tests."], "values": {"formation_energy_eV_per_atom": -1.713, "energy_above_hull_meV_per_atom": 22, "cohesive_energy_eV_per_atom": 5.1, "band_gap_eV": 2.92, "gap_is_direct": false, "least_direct_gap_eV": 2.93, "density_g_per_cm3": 4.1, "volume_Å3_per_atom": 30.75, "magnetic_order": "none", "formation_energy_with_spin_orbit_eV_per_atom": -1.712, "band_gap_with_spin_orbit_eV": 2.91, "least_direct_gap_with_spin_orbit_eV": 2.93, "dimensions_of_bonding": 3, "is_polar": false, "nearest_neighbours_Å": {"Ta–S": 2.26, "Ba–S": 3.16, "Rb–S": 3.38}, "neighbours": {"Rb": "8 S at 3.38 to 3.57 Å", "Ba": "8 S at 3.16 to 3.62 Å [1 more S at 4.16 Å]", "Ta": "4 S (2 at 2.26, 1 at 2.27 and 1 at 2.28 Å) [TaS₄ tetrahedron, angles 104 to 113°]", "S1": "1 Ta at 2.28 Å, 3 Ba (1 at 3.23 and 2 at 3.62 Å) and 1 Rb at 3.48 Å", "S2": "1 Ta at 2.27 Å, 1 Ba at 3.16 Å and 3 Rb (1 at 3.38 and 2 at 3.57 Å)", "S3": "1 Ta at 2.26 Å, 2 Ba at 3.19 and 3.32 Å and 2 Rb at 3.50 and 3.53 Å"}, "shortest_distances_of_other_pairs_Å": {"Ba–Ta": 3.77}, "lowest_mixture_of_other_formulas": [{"formula": "Ba3Ta2S8", "space_group": "P2/m", "share_of_atoms": 0.619, "formation_energy_eV_per_atom": -1.834, "structure_is_from": "the Materials Project"}, {"formula": "Rb3TaS4", "space_group": "Pnma", "share_of_atoms": 0.381, "formation_energy_eV_per_atom": -1.5, "structure_is_from": "the Materials Project"}], "energy_above_that_mixture_meV_per_atom": -6}, "structure": {"cell": {"a": 7.17, "b": 6.938, "c": 9.102, "beta": 108.06}, "sites": [["Rb", "2e", 0.2034, 0.25, 0.4271], ["Ba", "2e", 0.27, 0.25, 0.9511], ["Ta", "2e", 0.7013, 0.25, 0.7977], ["S", "2e", 0.8771, 0.25, 0.0535], ["S", "2e", 0.9035, 0.25, 0.6491], ["S", "4f", 0.5028, 0.0072, 0.249]], "relaxed_in": "r²SCAN+rVV10", "before_relaxation": {"source": "a calculated one from the Alexandria database", "space_group": "P2_1/m", "cell": {"a": 7.378, "b": 7.059, "c": 9.333, "beta": 106.54}, "sites": [["Rb", "2e", 0.217, 0.25, 0.433], ["Ba", "2e", 0.267, 0.25, 0.9476], ["Ta", "2e", 0.713, 0.25, 0.8078], ["S", "2e", 0.8843, 0.25, 0.0539], ["S", "2e", 0.9096, 0.25, 0.6577], ["S", "4f", 0.4862, 0.0046, 0.2353]]}}, "notes_on_the_results": {"notes": ["Through its 8 S, Ba shares edges with 4 Ba and 4 Ta, and corners with 2 Ba. Through its 4 S, Ta shares edges with 4 Ba. That count leaves out Rb.", "The crystal lies 22 meV per atom above another structure of this formula, one from the Materials Project in space group Pnma. That structure has a formation energy of −1.735 eV per atom and 29.2 Å³ per atom, and is listed with 28 atoms in its primitive cell. On its own mesh of k-points, that structure's gap is 2.8 eV in r²SCAN+rVV10. The Materials Project or the COD lists a sample in that space group.", "No moments survive from a start with parallel spins.", "The band gap is indirect, from a point near k = (0.3, 0, 0.2) to Γ. The least direct gap lies at Γ. Here k is in the reciprocal axes of the conventional cell."], "on_the_method": {"known_error": "On compounds with a large volume per atom in our tests, it missed measured formation enthalpies by 0.06 eV per atom and volumes by 1.7% on average. Its competing phases and elements may have used any of our builds. Put on one zero, their energies agreed within 0.13 meV per atom in nine of ten, but about one magnetic run in fifty ended in another state."}}, "run_times": {"relaxation_and_ground_state": ["The learned potential PET-MAD, first guess at the structure, which DFT may not use (14 atoms): 7 s on 4 vCPUs (AMD EPYC).", "r²SCAN+rVV10 single point, 2 runs (14 atoms): 11 s (18 k-points) and 31 s (24 k-points, spin-polarised) on 4 vCPUs (Intel Xeon).", "r²SCAN+rVV10 single point (14 atoms, 96 k-points): 4 s on 16 vCPUs (AMD EPYC).", "r²SCAN+rVV10 relaxation (14 atoms, 24 k-points, 6 steps): 15 s on 16 vCPUs (Intel Xeon).", "r²SCAN+rVV10 single point with band energies, 2 runs (14 atoms, 24 k-points): 4 s (bands at 36 k-points) and 19 s (bands at 74 k-points) on 16 vCPUs.", "r²SCAN+rVV10 single point with band energies (14 atoms, 24 k-points, bands at 10 k-points): 16 s on 4 vCPUs (Intel Xeon).", "r²SCAN+rVV10+SOC single point with band energies (14 atoms, 18 k-points, bands at 13 k-points): 13 s on 16 vCPUs (Intel Xeon).", "Together these used 19 vCPU-minutes."]}}